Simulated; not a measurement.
{"formula": "Ca2Y2Au3", "space_group": "R-3m", "property": "relaxed structure and formation energy", "method": {"name": "r²SCAN", "program": "our DFT code", "known_error": "On alloys and other crystals with few anions or none in our tests, it missed measured formation enthalpies by 0.05 eV per atom and volumes by 1.5% on average. Its competing phases and elements may have used any of our builds. Put on one zero, their energies agreed within 0.13 meV per atom in nine of ten, but about one magnetic run in fifty ended in another state."}, "notes": ["A learned potential took the relaxation's first steps, and DFT finished it. No distortion of lower symmetry was looked for, except any that an order of spins or orbitals brings, so the crystal may be unstable against one.", "The values with spin–orbit coupling rest on a further run, with no atom moved. All the others leave it out. In our tests on six compounds, our DFT code and VASP differed by 0.01 eV per atom on average in the coupling's effect on the formation energy.", "The hull is built from a list of measured and predicted phases of these elements, in the same method. Most of those were relaxed by a learned potential and then loosely by DFT, which in a few left the potential's cell as it was.", "In our tests the cohesive energies of 22 transition metals missed by 0.4 eV per atom on average, and a compound carries its elements' errors in proportion.", "The states at the Fermi level are averaged over about 0.1 eV.", "A label such as Au1 counts that element's sites, in the structure's order.", "The formation energy is relative to fcc Ca, hcp Y (ferromagnetic in r²SCAN, unlike the real metal; the moments lower that metal by about 40 meV per Y atom) and fcc Au.", "Our list of phases has no other structure of this formula, so none was compared."], "values": {"formation_energy_eV_per_atom": -0.727, "energy_above_hull_meV_per_atom": 97, "cohesive_energy_eV_per_atom": 3.97, "band_gap_eV": 0.0, "states_at_fermi_level_per_eV_per_atom": 0.71, "unenhanced_sommerfeld_coefficient_mJ_per_K2_per_mol_of_atoms": 1.67, "density_g_per_cm3": 7.69, "volume_Å3_per_atom": 26.19, "magnetic_order": "none", "formation_energy_with_spin_orbit_eV_per_atom": -0.758, "band_gap_with_spin_orbit_eV": 0.0, "states_at_fermi_level_with_spin_orbit_per_eV_per_atom": 0.67, "dimensions_of_bonding": 3, "is_polar": false, "nearest_neighbours_Å": {"Y–Au": 2.91, "Ca–Au": 3.08}, "neighbours": {"Ca": "7 Au (3 at 3.08, 3 at 3.20 and 1 at 3.30 Å), 3 Ca at 3.53 Å and 3 Y at 3.58 Å", "Y": "5 Au (1 at 2.91, 3 at 3.01 and 1 at 3.06 Å), 3 Ca at 3.58 Å and 3 Y at 3.64 Å", "Au1": "2 Y at 3.06 Å and 6 Ca at 3.08 Å", "Au2": "4 Y (1 at 2.91 and 3 at 3.01 Å) and 4 Ca (3 at 3.20 and 1 at 3.30 Å)"}, "shortest_distances_of_other_pairs_Å": {"Au–Au": 3.72}, "lowest_mixture_of_other_formulas": [{"formula": "YAu", "space_group": "Cmcm", "share_of_atoms": 0.571, "formation_energy_eV_per_atom": -0.957, "structure_is_from": "the Materials Project"}, {"formula": "Ca5Au3", "space_group": "I4/mcm", "share_of_atoms": 0.229, "formation_energy_eV_per_atom": -0.71, "structure_is_from": "the Materials Project"}, {"formula": "Ca5Au2", "space_group": "C2/c", "share_of_atoms": 0.2, "formation_energy_eV_per_atom": -0.573, "structure_is_from": "the Materials Project"}], "energy_above_that_mixture_meV_per_atom": 97}, "structure": {"cell": {"a": 5.057, "c": 24.834}, "sites": [["Ca", "6c", 0, 0, 0.3733], ["Y", "6c", 0, 0, 0.123], ["Au", "3a", 0, 0, 0], ["Au", "6c", 0, 0, 0.2402]], "relaxed_in": "r²SCAN", "before_relaxation": {"source": "a calculated one from the Alexandria database", "space_group": "R-3m", "cell": {"a": 5.089, "c": 25.081}, "sites": [["Ca", "6c", 0, 0, 0.3738], ["Y", "6c", 0, 0, 0.1232], ["Au", "3a", 0, 0, 0], ["Au", "6c", 0, 0, 0.2399]]}}, "notes_on_the_results": {"notes": ["No lower state came from starting with parallel or opposed spins."]}, "run_times": {"relaxation_and_ground_state": ["The learned potential PET-MAD, first guess at the structure, which DFT may not use (7 atoms): 12 s on 4 vCPUs (AMD EPYC).", "Our DFT code, r²SCAN single point, 10 runs: from 8 s (7 atoms, 196 k-points, light settings) to 41 s (14 atoms, 98 k-points, spin-polarised, light settings) on 4 vCPUs (Intel Xeon), summing to 3.2 min.", "Our DFT code, r²SCAN single point, 2 runs (14 atoms, 128 k-points, spin-polarised, light settings): 13 s each on 16 vCPUs (AMD EPYC).", "Our DFT code, r²SCAN relaxation (7 atoms, 242 k-points, 5 steps): 25 s on 4 vCPUs (Intel Xeon).", "Our DFT code, r²SCAN relaxation (7 atoms, 500 k-points, 4 steps): 5 s on 16 vCPUs (AMD EPYC).", "Our DFT code, r²SCAN single point with band energies (7 atoms, 256 k-points, bands at 150 k-points): 14 s on 16 vCPUs (Intel Xeon).", "Our DFT code, r²SCAN single point with density of states (7 atoms, 108 k-points, 864-point k-mesh for the density of states): 19 s on 4 vCPUs (Intel Xeon).", "Our DFT code, r²SCAN+SOC single point with density of states (7 atoms, 108 k-points, 864-point k-mesh for the density of states): 17 s on 16 vCPUs (Intel Xeon).", "Together these used 33 vCPU-minutes."]}}